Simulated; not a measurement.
{"formula": "Ba3AsOCl", "space_group": "P2_1/m", "property": "spin–orbit splittings at the band edges", "method": {"name": "r²SCAN with spin–orbit coupling", "program": "dft", "known_error": "In our tests on 11 semiconductors with no atom heavier than tellurium, r²SCAN's split-off energies were typically 5% under the measured ones (in Carrier and Wei, arXiv:cond-mat/0403409), while its gaps are usually too narrow, and its spin splittings have had only one test against measurement (Sakano et al., arXiv:1205.3005)."}, "notes": ["The bands, and so the gap, were made self-consistent with spin–orbit coupling, with no atom moved.", "The crystal has an inversion, which with time reversal keeps every level twofold, so no band's spins are split.", "Coordinates of k are in the reciprocal axes of the conventional cell.", "The remaining notes are on the crystal's structure and ground state.", "The gap in r²SCAN+rVV10 is typically 20 to 30% too narrow, by our tests."], "structure": {"cell": {"a": 7.989, "b": 4.587, "c": 10.469, "beta": 98.47}, "sites": [["Ba", "2e", -0.017, 0.25, 0.3279], ["Ba", "2e", 0.3098, 0.25, 0.9432], ["Ba", "2e", 0.4786, 0.25, 0.3251], ["As", "2e", 0.2518, 0.25, 0.585], ["O", "2e", 0.5713, 0.25, 0.1105], ["Cl", "2e", 0.8498, 0.25, 0.8471]], "relaxed_in": "r²SCAN+rVV10", "starting_structure": "a calculated one from the Alexandria database"}, "values": {"r²SCAN_gap_without_the_coupling_eV": 1.73, "r²SCAN_gap_with_the_coupling_eV": 1.73, "valence_top_at": "zone-boundary point k = (0, 0, 0.5)", "conduction_bottom_at": "near k = (0, 0, 0.08)", "valence_spin_splitting_meV": 0, "valence_spin_splitting_coefficient_α_eV_Å": 0, "conduction_spin_splitting_meV": 0, "conduction_spin_splitting_coefficient_α_eV_Å": 0}, "ground_state": {"method": "r²SCAN+rVV10", "program": "dft", "energy_above_hull_meV_per_atom": 62, "magnetic_order": "none"}, "notes_on_the_results": {"notes": ["Without the coupling, neither edge is a threefold level that lies clear of the other bands, so no split-off energy is given."]}, "run_times": {"this_property": ["r²SCAN single point, 2 runs (12 atoms): 9 s (24 k-points) and 20 s (96 k-points) on 4 vCPUs (Intel Xeon).", "r²SCAN single point with band energies (12 atoms, 24 k-points, bands at 69 k-points): 19 s on 16 vCPUs (Intel Xeon).", "r²SCAN single point with band energies (12 atoms, 24 k-points, bands at 20 k-points): 15 s on 4 vCPUs (Intel Xeon).", "r²SCAN+SOC single point with band energies (12 atoms, 24 k-points, with a search for the band edges over many further k-points): 36 s on 16 vCPUs (Intel Xeon).", "Together these used 18 vCPU-minutes."]}}